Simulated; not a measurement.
{"formula": "TlCu(CO3)(OH)", "space_group": "P6_3/m", "property": "relaxed structure and formation energy", "method": {"name": "r²SCAN+U+rVV10 (U = 3 eV on Cu)", "program": "our DFT code", "known_error": "On molecular and organic crystals with hydrogen in our tests, none with a Hubbard U, it put 14 formation energies 0.1 eV per atom below their measured enthalpies, and made volumes 5% too small, on average. Its competing phases and elements may have used any of our builds. Put on one zero, their energies agreed within 0.13 meV per atom in nine of ten, but about one magnetic run in fifty ended in another state."}, "notes": ["A learned potential took the relaxation's first steps, and DFT finished it. No distortion of lower symmetry was looked for, except any that an order of spins or orbitals brings, so the crystal may be unstable against one.", "The values with spin–orbit coupling rest on a further run, with no atom moved and the spins started along c. All the others leave it out. In our tests on six compounds, our DFT code and VASP differed by 0.01 eV per atom on average in the coupling's effect on the formation energy.", "The hull is built from a list of measured and predicted phases of these elements, in the same method. Most of those were relaxed by a learned potential and then loosely by DFT, which in a few left the potential's cell as it was.", "The energies of the metals with a U, and of O₂, F₂ and Cl₂, each have a shift that is fitted to measured formation enthalpies.", "A label such as O1 counts that element's sites, in the structure's order.", "Our list of phases has no other structure of this formula, so none was compared.", "In our tests on ten oxides and oxychlorides of divalent Cu, the gap in r²SCAN with a U missed measured ones by 0.4 eV on average, and was from 1.0 too narrow to 0.4 too wide.", "r²SCAN+U+rVV10 can choose the wrong magnetic order, or give one to a crystal that really has none.", "Where Cu is beyond divalent, the gap and the moments can be false: r²SCAN with a U gave both to LaCuO₃, whose films are paramagnetic metals (Wang et al., arXiv:2504.07369, 2025)."], "caution": "Some of these results are doubtful; see the notes after them.", "values": {"formation_energy_eV_per_atom": -1.178, "energy_above_hull_meV_per_atom": 6, "band_gap_eV": 2.2, "gap_is_direct": false, "least_direct_gap_eV": 2.44, "density_g_per_cm3": 5.66, "volume_Å3_per_atom": 12.66, "magnetic_order": "ferromagnetic", "kind_of_order_is_decided_in_this_method": false, "net_moment_μB_per_formula_unit": 1.0, "formation_energy_with_spin_orbit_eV_per_atom": -1.157, "band_gap_with_spin_orbit_eV": 2.19, "dimensions_of_bonding": 3, "is_polar": false, "nearest_neighbours_Å": {"H–O": 0.96, "C–O": 1.27, "Cu–O": 1.92, "Tl–O": 2.56}, "neighbours": {"Tl": "4 O (1 at 2.56, 2 at 2.63 and 1 at 2.74 Å) [TlO₄, all to one side, with angles of 68, 72, 93 and 121°]", "Cu": "6 O (2 at 1.92, 2 at 1.98 and 2 at 2.46 Å) [CuO₆ octahedron, uneven bonds, angles 85 to 95°]", "H": "1 O at 0.96 Å, facing 1 O at 2.72 Å (O–H···O 167°, beyond van der Waals contact)", "C": "3 O (1 at 1.27 and 2 at 1.30 Å)", "O1": "1 H at 0.96 Å, 2 Cu at 1.92 Å (Cu–O–Cu 104°) and 1 Tl at 2.56 Å", "O2": "1 C at 1.27 Å, 2 Cu at 2.46 Å and 1 Tl at 2.74 Å", "O3": "1 C at 1.30 Å, 1 Cu at 1.98 Å (C–O–Cu 131°) and 1 Tl at 2.63 Å"}, "shortest_distances_of_other_pairs_Å": {"Cu–Cu": 3.03, "Tl–Cu": 3.65, "Tl–Tl": 3.99}, "lowest_mixture_of_other_formulas": [{"formula": "Tl2Cu(CO3)2", "space_group": "P2_1/c", "share_of_atoms": 0.688, "formation_energy_eV_per_atom": -1.277, "structure_is_from": "the Materials Project"}, {"formula": "H2O", "space_group": "R-3", "share_of_atoms": 0.188, "formation_energy_eV_per_atom": -1.085, "structure_is_from": "the Materials Project"}, {"formula": "CuO", "space_group": "C2/c", "share_of_atoms": 0.125, "formation_energy_eV_per_atom": -0.818, "structure_is_from": "the Materials Project"}], "energy_above_that_mixture_meV_per_atom": 6}, "structure": {"cell": {"a": 10.761, "c": 6.059}, "sites": [["Tl", "6h", 0.1318, 0.2791, 0.25], ["Cu", "6g", 0.5, 0, 0], ["H", "6h", 0.198, 0.6008, 0.25], ["C", "6h", 0.4304, 0.1973, 0.25], ["O", "6h", 0.1134, 0.5069, 0.25], ["O", "6h", 0.3928, 0.292, 0.25], ["O", "12i", 0.1481, 0.7006, 0.5643]], "relaxed_in": "r²SCAN+U+rVV10 (U = 3 eV on Cu)", "before_relaxation": {"source": "a calculated one from the Materials Project", "space_group": "P6_3/m", "cell": {"a": 11.152, "c": 6.101}, "sites": [["Tl", "6h", 0.1352, 0.283, 0.25], ["Cu", "6g", 0.5, 0, 0], ["H", "6h", 0.1952, 0.5867, 0.25], ["C", "6h", 0.4312, 0.1938, 0.25], ["O", "6h", 0.1069, 0.5005, 0.25], ["O", "6h", 0.3922, 0.2838, 0.25], ["O", "12i", 0.1469, 0.6976, 0.5631]]}}, "notes_on_the_results": {"notes": ["Through its 4 O, Tl shares edges with 2 Cu, and corners with 2 Cu and 3 C. Through its 6 O, Cu shares edges with 2 Tl and 2 Cu, and corners with 2 Tl and 4 C. Through its 3 O, C shares corners with 3 Tl and 4 Cu.", "The formation energy is relative to hcp Tl, Cu's fitted energy, H₂ molecules, graphite and O₂'s fitted energy.", "The relaxed crystal is itself among the listed phases, one from the Materials Project, and the Materials Project or the COD lists a sample in its space group.", "The magnetic order is undecided, since the lowest states are too close to rank with confidence.", "Occupations of the d shells' natural orbitals, out of 1 for each spin, with U = 3 eV on Cu: Cu, majority 1.00 × 3, 0.99 × 2 and minority 1.00 × 3, 0.99, 0.31.", "The electrons with a U may settle in several states, and this is the lowest that a search found in this cell.", "The band gap runs from the top of the valence bands at Γ in the majority spin to the bottom of the conduction bands at H in the other. The least direct gap within one spin lies at K."]}, "run_times": {"relaxation_and_ground_state": ["The learned potential PET-MAD, first guess at the structure, which DFT may not use (48 atoms): 18 s on 4 vCPUs (Intel Xeon).", "Our DFT code, r²SCAN+U+rVV10 single point, 19 runs: from 9 s (48 atoms, 36 k-points, light settings) to 96 s (96 atoms, 32 k-points, spin-polarised, light settings) on 16 vCPUs (AMD EPYC), summing to 12 min.", "Our DFT code, r²SCAN+U+rVV10 search for the lowest filling of the orbitals, 2 runs (48 atoms, 12 k-points, spin-polarised, light settings): 24 to 27 s each on 16 vCPUs (AMD EPYC).", "Our DFT code, r²SCAN+U+rVV10 relaxation, 5 runs (spin-polarised): from 44 s (48 atoms, 96 k-points, 2 steps) to 3.4 min (96 atoms, 48 k-points, 2 steps) on 16 vCPUs (AMD EPYC), summing to 8.4 min.", "Our DFT code, r²SCAN+U+rVV10 single point with band energies, 3 runs (48 atoms, spin-polarised): from 26 s (16 k-points, bands at 15 k-points) to 61 s (96 k-points, bands at 44 k-points) on 16 vCPUs (AMD EPYC), summing to 2.4 min.", "Our DFT code, r²SCAN+U+rVV10+SOC single point with band energies (48 atoms, 16 k-points, bands at 15 k-points): 74 s on 16 vCPUs (AMD EPYC).", "Together these used 6.5 vCPU-hours."]}}